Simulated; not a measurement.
{"formula": "V2Pd8Sn", "space_group": "C2/m", "property": "altermagnetism and spin splitting", "method": {"name": "r²SCAN", "program": "dft", "known_error": "Its classing of a given order agreed with a second analysis for all 137 antiferromagnets in our tests, so it is as sure as the calculated order and structure."}, "notes": ["In the calculated order, spins are opposed in half of the V–V pairs at 2.87 Å and in all at 3.97 Å. The real crystal's pattern can be another.", "The values leave out spin–orbit coupling.", "The remaining notes are on the crystal's structure and ground state.", "A non-collinear magnetic order, of which none was calculated, may be lower.", "r²SCAN can give a metal moments that are too large, or that the real one lacks, and can choose the wrong order."], "values": {"is_altermagnet": false, "largest_spin_moment_within_a_sphere_μB": 1.75}, "structure": {"cell": {"a": 14.097, "b": 3.968, "c": 6.161, "beta": 104.42}, "sites": [["V", "4i", 0.2751, 0, 0.3551], ["Pd", "4i", 0.0979, 0, 0.4632], ["Pd", "4i", 0.182, 0, 0.9176], ["Pd", "4i", 0.3525, 0, 0.7948], ["Pd", "4i", 0.4541, 0, 0.2696], ["Sn", "2a", 0, 0, 0]], "relaxed_in": "r²SCAN", "starting_structure": "a calculated one from the Alexandria database"}, "ground_state": {"method": "r²SCAN", "program": "dft", "energy_above_hull_meV_per_atom": 41, "magnetic_order": "antiferromagnetic"}, "notes_on_the_results": {"notes": ["It isn't an altermagnet, since a translation takes one spin's atoms to the other's, which makes the two spins' bands the same at every k-point. None of the orders that were searched is one."]}}